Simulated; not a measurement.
{"material": "ZrGe₂ on InAlAs₂(001)", "family": "semiconductors under one contact", "design": {"semiconductor": "InAlAs2", "face": "(001)", "contact": "ZrGe2"}, "name": "ZrGe₂ on InAlAs₂(001)", "semiconductor": "InAlAs2", "semiconductor_face": "(001)", "contact": "ZrGe2", "contact_structure": "C49", "contact_space_group": "Cmcm", "spin": "none, so any magnetic order is left out", "terminating_element": null, "segregated_element": null, "method": "Periodic cells of alternating semiconductor and contact, each with two interfaces and its own orientation of the contact, which takes the strain. The learned potential PET-MAD chose each cell's endings and arrangement. Our DFT code then relaxed all but the semiconductor's middle in r²SCAN (PAW, 480 eV). A barrier joins r²SCAN's Fermi level to the bulk's HSE06 band edges through the electrostatic potential in that middle, with spin–orbit coupling in the valence edge. It and the interface energy are means of the cell's two interfaces. The interface energy is against the bulk semiconductor and the strained contact, whose strain energy is the learned potential's, at the chemical potentials given, which are in the middle of any range that is left free, and against the pure element for any added atoms. That with no reservoir has each cell at the potentials that favour it least, of those that the two crystals allow with the difference between the two mixed elements held as given. A relaxation has settled once its forces are under 0.12 eV/Å and the next step promises under 0.03 eV, or once they are under 0.35 eV/Å and two steps have gained under 0.03 eV.", "check_against_measurements": {"summary": "The calculated electron barriers were compared with 84 published values, for cleanly laid metals and a few silicides on 16 semiconductors, and their difference between two semiconductors under one contact was 0.42 eV off (root mean square), or 0.38 eV without two partly finished cases. Diamond, SiC, GaN and ZnO were then set aside, as their barriers had been 0.6 to 1.2 eV off in separate checks of changing the contact, and on the other eleven it was 0.30 eV off, against 0.58 eV for predicting none, with barriers that were 0.16 eV too low on average, and nearly 0.4 eV on ZnS, ZnTe and CdTe. The difference between two contacts on one III–V crystal was worse than predicting none, and so was that between two nitrides or other such compounds on Si or Ge. On Ge, counting a later comparison, six of the seven contacts that were calculated under 0.35 eV measure 0.49 to 0.60. The ordered alloys, InAs, GaSb, AlSb, AlP, BP, BAs, BeTe, CdSe, the polar faces of CdS, compound contacts on any of these but Si and Ge, hole barriers, interface energies and the effect of changing the face are unchecked.", "properties": {"electron barrier": {"bar": "missed, with an error in a change of 0.42 eV, against a bar of 0.40 and 1.50 for predicting no change, once two partly finished cases are counted", "least_change_taken_as_resolved": "0.45 eV"}}, "failed": {"a barrier's change between two contacts on one III–V crystal": "an error in a change of 0.22 eV, against a bar of 0.40 and 0.17 for predicting no change", "a barrier's change between two nitrides or other such compounds on Si or Ge": "an error in a change of 0.36 eV, against a bar of 0.40 and 0.26 for predicting no change"}}, "notes": ["arsenic's chemical potential is against its layers as r²SCAN relaxed them, which lie much further apart than in grey arsenic", "every interface is clean and at 0 K; the search lets the outer 3 to 4 Å of each crystal mix, which for a reactive metal can take up most or all of the contact, as that may be only 11 Å thick", "the search is short and can miss the lowest arrangement, and the barriers have no image lowering or band bending", "the k-mesh is shifted to leave out the zone's centre, so states at a band's very edge aren't sampled; a negative barrier means that the Fermi level lies in the band, and its size is rough", "VASP supplied the band edges' small steps from the k-mesh to the true extrema, and the spin–orbit shift", "the two mixed elements' chemical potentials differ as the energies of formation of InAs and AlAs do, or as nearly as the contact allows", "InAlAs₂ is an ordered crystal, which stands for the alloy with equal parts"], "caution": "Some of these results are doubtful; see the notes after them.", "electron_barrier_eV": 0.75, "hole_barrier_eV": 0.61, "hse06_band_gap_eV": 1.36, "interface_energy_J_per_m2": -0.21, "interface_energy_with_no_reservoir_J_per_m2": 0.6, "values_are": "means over the cells", "cells_without_a_result": 0, "barrier_standard_error_eV": 0.14, "barrier_standard_error_is": "from the 0.14 eV by which such a contact's cells usually scatter", "chemical_potentials_against_the_elements_eV": {"In": -0.37, "Al": -0.85, "As": -0.37, "Zr": -0.94, "Ge": -0.47}, "cells": [{"contact_face": "(010)", "contact_strains_percent": [-1.5, -2.5], "area_angstrom2": 69.1, "formula": "Al16As38Ge30In16Zr20", "electron_barrier_eV": 0.75, "hole_barrier_eV": 0.61, "interface_energy_J_per_m2": -0.21, "rough_electron_barriers_at_the_semiconductors_upper_and_lower_faces_from_the_field_in_its_middle_eV": [0.62, 0.89], "k_mesh": [4, 4, 1], "largest_force_eV_per_angstrom": 0.054, "relaxation_settled": true, "thickest_mixed_layer_angstrom": 0.0, "contact_atoms": 50, "contact_atoms_over_3.6_angstrom_from_the_semiconductors": 31, "structure_from_the_learned_potential": {"lattice_angstrom": [[8.311, 0.0, 0.0], [0.0, 8.311, 0.0], [1.63, 2.871, 38.927]], "species": ["Ge", "Ge", "Ge", "Ge", "Ge", "Ge", "Ge", "Ge", "Ge", "Ge", "Zr", "Zr", "Zr", "Zr", "Zr", "As", "As", "As", "As", "As", "In", "In", "In", "In", "As", "As", "As", "As", "Al", "Al", "Al", "Al", "As", "As", "As", "As", "In", "In", "In", "In", "As", "As", "As", "As", "Al", "Al", "Al", "Al", "As", "As", "As", "As", "In", "In", "In", "In", "As", "As", "As", "As", "Al", "Al", "Al", "Al", "As", "As", "As", "As", "In", "In", "In", "In", "As", "As", "As", "As", "Al", "Al", "Al", "Al", "As", "As", "As", "As", "As", "Zr", "Zr", "Zr", "Zr", "Zr", "Ge", "Ge", "Ge", "Ge", "Ge", "Ge", "Ge", "Ge", "Ge", "Ge", "Zr", "Zr", "Zr", "Zr", "Zr", "Ge", "Ge", "Ge", "Ge", "Ge", "Ge", "Ge", "Ge", "Ge", "Ge", "Zr", "Zr", "Zr", "Zr", "Zr"], "cartesian_positions_angstrom": [[7.089, 4.596, -15.617], [6.265, 2.104, -15.613], [5.442, 7.925, -15.615], [4.593, 5.426, -15.612], [7.936, 7.09, -15.612], [2.109, 6.26, -15.614], [0.458, 1.273, -15.597], [2.944, 0.445, -15.597], [3.764, 2.935, -15.596], [1.276, 3.761, -15.598], [0.463, 5.412, -13.446], [3.753, 7.105, -13.442], [7.127, 0.463, -13.425], [5.406, 3.743, -13.419], [2.114, 2.103, -13.349], [6.262, 6.261, -12.556], [4.667, 1.224, -12.429], [7.867, 2.98, -12.446], [2.907, 4.604, -12.319], [1.308, 7.914, -12.312], [2.084, 2.092, -10.414], [2.087, 6.249, -10.316], [6.236, 2.162, -10.348], [6.229, 6.167, -10.026], [0.019, 1.974, -8.684], [4.142, 2.2, -8.674], [0.073, 6.127, -8.588], [4.088, 6.346, -8.578], [0.026, -0.034, -7.258], [-0.011, 4.025, -7.26], [4.176, 8.455, -7.258], [4.125, 4.203, -7.244], [6.254, -0.001, -5.921], [6.22, 4.158, -5.922], [2.1, 0.009, -5.914], [2.056, 4.147, -5.905], [6.233, 6.233, -4.298], [6.233, 2.078, -4.298], [2.078, 6.233, -4.298], [2.078, 2.078, -4.298], [0.0, 6.233, -2.695], [0.0, 2.078, -2.695], [4.156, 6.233, -2.695], [4.156, 2.078, -2.695], [0.0, 0.0, -1.348], [0.0, 4.156, -1.348], [4.156, 8.311, -1.348], [4.156, 4.156, -1.348], [6.233, 0.0, 0.0], [6.233, 4.156, 0.0], [2.078, 0.0, 0.0], [2.078, 4.156, 0.0], [6.233, 6.233, 1.603], [6.233, 2.078, 1.603], [2.078, 6.233, 1.603], [2.078, 2.078, 1.603], [0.0, 6.233, 3.206], [0.0, 2.078, 3.206], [4.156, 6.233, 3.206], [4.156, 2.078, 3.206], [0.0, 0.0, 4.554], [0.0, 4.156, 4.554], [4.156, 8.311, 4.554], [4.156, 4.156, 4.554], [6.234, -0.008, 5.939], [6.233, 4.15, 5.902], [2.078, -0.006, 5.847], [2.078, 4.15, 5.932], [1.948, 2.014, 7.492], [2.204, 6.286, 7.492], [6.05, 2.091, 7.537], [6.414, 6.205, 7.543], [8.162, 2.376, 9.085], [4.301, 5.914, 9.087], [3.96, 1.758, 9.175], [0.198, 6.535, 9.18], [0.706, 4.391, 10.363], [3.453, 3.894, 10.363], [4.261, 7.896, 10.505], [8.202, 0.395, 10.504], [6.232, 8.298, 12.094], [1.25, 1.526, 12.36], [2.91, 6.753, 12.365], [7.857, 4.932, 12.442], [4.605, 3.348, 12.446], [2.074, 4.14, 13.265], [7.071, 2.462, 13.359], [5.394, 5.818, 13.36], [3.724, 0.854, 13.398], [0.432, 7.426, 13.399], [7.889, 0.807, 15.539], [3.736, 4.982, 15.532], [0.419, 3.295, 15.532], [4.58, 7.475, 15.54], [2.897, 2.491, 15.544], [1.26, 5.79, 15.544], [5.408, 1.646, 15.552], [6.234, 4.14, 15.546], [7.059, 6.632, 15.553], [2.078, 8.294, 15.57], [6.233, 8.294, 17.764], [1.243, 1.648, 17.76], [7.899, 4.963, 17.749], [4.568, 3.313, 17.749], [2.912, 6.628, 17.76], [7.062, 2.477, 18.561], [2.078, 4.138, 18.563], [0.417, 7.459, 18.558], [5.406, 5.799, 18.559], [3.74, 0.817, 18.557], [5.398, 1.651, 20.308], [0.413, 3.314, 20.309], [7.064, 6.635, 20.307], [3.74, 4.976, 20.306], [2.077, 8.3, 20.303], [6.229, 4.144, 21.114], [1.247, 5.806, 21.114], [7.893, 0.82, 21.108], [4.57, 7.466, 21.111], [2.906, 2.485, 21.111]]}, "structure_relaxed_in_r2scan": {"lattice_angstrom": [[8.311, 0.0, 0.0], [0.0, 8.311, 0.0], [1.521, 2.793, 38.887]], "species": ["Ge", "Ge", "Ge", "Ge", "Ge", "Ge", "Ge", "Ge", "Ge", "Ge", "Zr", "Zr", "Zr", "Zr", "Zr", "As", "As", "As", "As", "As", "In", "In", "In", "In", "As", "As", "As", "As", "Al", "Al", "Al", "Al", "As", "As", "As", "As", "In", "In", "In", "In", "As", "As", "As", "As", "Al", "Al", "Al", "Al", "As", "As", "As", "As", "In", "In", "In", "In", "As", "As", "As", "As", "Al", "Al", "Al", "Al", "As", "As", "As", "As", "In", "In", "In", "In", "As", "As", "As", "As", "Al", "Al", "Al", "Al", "As", "As", "As", "As", "As", "Zr", "Zr", "Zr", "Zr", "Zr", "Ge", "Ge", "Ge", "Ge", "Ge", "Ge", "Ge", "Ge", "Ge", "Ge", "Zr", "Zr", "Zr", "Zr", "Zr", "Ge", "Ge", "Ge", "Ge", "Ge", "Ge", "Ge", "Ge", "Ge", "Ge", "Zr", "Zr", "Zr", "Zr", "Zr"], "cartesian_positions_angstrom": [[7.197, 4.676, -15.585], [6.374, 2.182, -15.57], [5.549, 8.004, -15.577], [4.704, 5.508, -15.574], [8.04, 7.17, -15.588], [2.22, 6.34, -15.587], [0.568, 1.34, -15.562], [3.059, 0.517, -15.564], [3.886, 3.02, -15.546], [1.389, 3.844, -15.581], [0.552, 5.498, -13.427], [3.889, 7.181, -13.391], [7.226, 0.536, -13.385], [5.554, 3.847, -13.344], [2.238, 2.188, -13.332], [6.381, 6.37, -12.517], [4.796, 1.352, -12.377], [8.064, 3.027, -12.521], [2.983, 4.707, -12.344], [1.447, 7.992, -12.278], [1.969, 2.044, -10.364], [2.07, 6.226, -10.26], [6.044, 2.583, -10.219], [6.147, 5.542, -10.071], [-0.114, 1.996, -8.701], [3.993, 2.101, -8.586], [-0.016, 6.108, -8.638], [4.099, 6.264, -8.584], [-0.047, -0.056, -7.317], [-0.034, 4.046, -7.271], [4.129, 8.351, -7.25], [4.043, 4.158, -7.234], [6.217, -0.008, -5.911], [6.18, 4.151, -5.922], [2.031, -0.01, -5.917], [2.004, 4.145, -5.866], [6.233, 6.233, -4.298], [6.233, 2.078, -4.298], [2.078, 6.233, -4.298], [2.078, 2.078, -4.298], [0.0, 6.233, -2.695], [0.0, 2.078, -2.695], [4.156, 6.233, -2.695], [4.156, 2.078, -2.695], [0.0, 0.0, -1.348], [0.0, 4.156, -1.348], [4.156, 8.311, -1.348], [4.156, 4.156, -1.348], [6.233, 0.0, 0.0], [6.233, 4.156, 0.0], [2.078, 0.0, 0.0], [2.078, 4.156, 0.0], [6.233, 6.233, 1.603], [6.233, 2.078, 1.603], [2.078, 6.233, 1.603], [2.078, 2.078, 1.603], [0.0, 6.233, 3.206], [0.0, 2.078, 3.206], [4.156, 6.233, 3.206], [4.156, 2.078, 3.206], [0.0, 0.0, 4.554], [0.0, 4.156, 4.554], [4.156, 8.311, 4.554], [4.156, 4.156, 4.554], [6.234, -0.003, 5.948], [6.234, 4.153, 5.909], [2.078, -0.003, 5.848], [2.078, 4.152, 5.948], [1.954, 2.006, 7.491], [2.202, 6.298, 7.49], [6.055, 2.096, 7.538], [6.412, 6.208, 7.538], [8.172, 2.375, 9.074], [4.296, 5.923, 9.073], [3.97, 1.756, 9.17], [0.187, 6.542, 9.171], [0.7, 4.398, 10.366], [3.458, 3.899, 10.366], [4.254, 7.891, 10.504], [8.214, 0.406, 10.504], [6.235, 8.301, 12.083], [1.218, 1.536, 12.39], [2.941, 6.754, 12.39], [7.886, 4.924, 12.46], [4.585, 3.367, 12.459], [2.08, 4.145, 13.316], [7.052, 2.481, 13.378], [5.419, 5.809, 13.378], [3.708, 0.855, 13.424], [0.452, 7.434, 13.424], [7.886, 0.809, 15.562], [3.745, 4.982, 15.558], [0.415, 3.306, 15.557], [4.584, 7.48, 15.562], [2.9, 2.496, 15.566], [1.26, 5.794, 15.568], [5.408, 1.654, 15.573], [6.236, 4.144, 15.571], [7.063, 6.635, 15.575], [2.08, 8.3, 15.59], [6.234, 8.3, 17.779], [1.247, 1.657, 17.767], [7.9, 4.971, 17.768], [4.573, 3.316, 17.77], [2.914, 6.633, 17.772], [7.065, 2.481, 18.583], [2.079, 4.146, 18.588], [0.421, 7.469, 18.583], [5.408, 5.805, 18.58], [3.74, 0.823, 18.58], [5.403, 1.652, 20.312], [0.416, 3.314, 20.314], [7.07, 6.635, 20.31], [3.745, 4.976, 20.311], [2.082, 8.298, 20.314], [6.235, 4.145, 21.111], [1.251, 5.805, 21.11], [7.896, 0.82, 21.095], [4.578, 7.466, 21.103], [2.913, 2.484, 21.098]]}}], "notes_on_the_results": {"notes": ["in cell 1 the two interfaces together are rich in the semiconductor's anions, as the search could choose among a face's endings and add atoms; a real contact with fewer to draw on could have another barrier", "a negative interface energy may mean that the two crystals gain by reacting, or may come from where a free chemical potential was put in its range. The barrier is that of the arrangements found, and another search could give a different one", "the search could add or remove atoms at the chemical potentials given, as if from a reservoir, and the interface energy includes what that gained; had the two crystals been their only source, with pure elements left over or the alloy's proportions shifted, the same cells would give 0.60 J/m², or less if those elements reacted in turn", "along (001) this ordered alloy is a stack of pure planes, and the search tried only three of each face's four endings, so which parent compound's layer meets the contact, and a surplus of up to a plane, may come from that limit or from only a slight preference"]}, "run_times": ["structure search with the learned potential PET-MAD (120 atoms): 849 s on 16 vCPUs (AMD EPYC).", "r²SCAN relaxation in our DFT code (120 atoms): 188 s on 16 vCPUs (Intel Xeon).", "r²SCAN single point in our DFT code (120 atoms): 1,255 s on 16 vCPUs (Intel Xeon)."]}